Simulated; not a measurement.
{"formula": "BaLa2Mn3O9", "space_group": "P-3c1", "property": "magnetic ground state among collinear orders", "method": {"name": "r²SCAN+U (U = 1.7 eV on Mn)", "program": "dft", "known_error": "On oxides and halides with a U in our tests, it told rightly whether a magnet has a net moment or is an antiferromagnet in 158 of 184, missed measured ordered moments by 0.3 μB on average, and gave an order to 10 of 11 that really have none. Its competing phases and elements may have used any of our builds. Put on one zero, their energies agreed within 0.13 meV per atom in nine of ten, but about one magnetic run in fifty ended in another state."}, "notes": ["The moments are spins alone, and a site's is that within a sphere whose radius is about 0.4 of its atom's shortest bond.", "A label such as Mn1 counts that element's sites, in the structure's order.", "The polarisation is averaged over about 0.1 eV."], "caution": "Some of these results are doubtful; see the notes after them.", "values": {"magnetic_order": "ferromagnetic", "kind_of_order_is_decided_in_this_method": false, "net_moment_μB_per_formula_unit": 11.0, "magnetisation_T": 0.71, "site_moments_μB": {"Mn1": 3.17, "Mn2": 3.32}, "spin_polarisation_at_fermi_level_percent": 100, "whole_band_gap_of_the_insulating_spin_eV": 3.6, "list_of_orders": [{"order": "parallel spins", "energy_meV_per_magnetic_atom": 0}, {"order": "spins opposed in 1/6 of the Mn2–Mn2 pairs at 3.91 Å and 1/6 of the Mn1–Mn2 pairs at 3.92 Å", "energy_meV_per_magnetic_atom": 62}, {"order": "spins opposed in none of the Mn2–Mn2 pairs at 3.91 Å and half of the Mn1–Mn2 pairs at 3.92 Å", "energy_meV_per_magnetic_atom": 84}, {"order": "spins opposed in 1/3 of the Mn2–Mn2 pairs at 3.91 Å and 1/3 of the Mn1–Mn2 pairs at 3.92 Å", "energy_meV_per_magnetic_atom": 94}, {"order": "spins opposed in all of the Mn2–Mn2 pairs at 3.91 Å and all of the Mn1–Mn2 pairs at 3.92 Å", "energy_meV_per_magnetic_atom": 444}]}, "structure": {"cell": {"a": 5.554, "c": 13.479}, "sites": [["Ba", "2a", 0, 0, 0.25], ["La", "4d", "1/3", "2/3", 0.083], ["Mn", "2b", 0, 0, 0], ["Mn", "4d", "1/3", "2/3", 0.3329], ["O", "6f", 0.4821, 0, 0.25], ["O", "12g", 0.1225, 0.3401, 0.9226]], "relaxed_in": "r²SCAN+U (U = 1.7 eV on Mn)", "starting_structure": "a calculated one from the Alexandria database"}, "ground_state": {"method": "r²SCAN+U", "program": "dft", "energy_above_hull_meV_per_atom": 3}, "notes_on_the_results": {"notes": ["By their coarse meshes of k-points, the list's energies can be several meV off.", "The pairs that O bridges at over 140° are Mn–O–Mn at 3.92 Å (164 to 174°).", "This is the lowest state found from 11 collinear starts. The list's distances and energies, per Mn, are from rougher runs with fewer k-points, on the structure relaxed from parallel spins. An order that turns over less often, as with two layers up and two down, or unevenly, as with one spin in four, lies closer to parallel spins, at +62 meV per Mn in the rougher runs, but isn't counted as the best other state. At least one more order whose period is longer than the shortest in its direction lies closer too, and isn't counted either. The list leaves out further states, from +145 up.", "The Mn ions lie on a symmetry axis and, by a rough count from the net moment, may have their d level partly filled, and no run started from a Jahn–Teller distortion that alternates from ion to ion. So r²SCAN+U could have missed a gap that needs such a distortion, or an order of the orbitals or charges.", "The electrons with a U may settle in several states, and this is the lowest that a search found in this cell.", "It is a half-metal, with its gap in the minority spin.", "The crystal comes out as a metal with its U, which suits insulators: a U favours moments, and an order of charges or orbitals that would open a gap can be missed."]}}